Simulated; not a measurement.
{"formula": "DyFeC2", "space_group": "Amm2", "property": "magnetic ground state among collinear orders", "method": {"name": "r²SCAN", "program": "our DFT code", "known_error": "On metals of V to Ni other than oxides and halides in our tests, it told rightly whether a magnet has a net moment or is an antiferromagnet in 82 of 96, made strong magnets' net moments 14% too large on average, and gave moments to 13 of 22 that have no magnetic order. Its competing phases and elements may have used one too. Put on one zero, their energies agreed within 0.13 meV per atom in nine of ten, but about one magnetic run in fifty ended in another state."}, "notes": ["The moments are spins alone, and a site's is that within a sphere whose radius is about 0.4 of its atom's shortest bond.", "Dy is calculated as trivalent, with its 4f electrons held in the core, so their moment and levels are left out. Its PAW file is pslibrary's, regenerated with an added f projector that was set by agreement with VASP.", "r²SCAN puts the magnetic metals Cr, Fe and Co too low in energy beside many of their compounds, so one that has been made can seem unstable, most of all where that element is among its competing phases.", "r²SCAN can give a metal moments that are too large, or that the real one lacks, and can choose the wrong order."], "caution": "Some of these results are doubtful; see the notes after them.", "structure": {"cell": {"a": 3.71, "b": 4.517, "c": 5.89}, "sites": [["Dy", "2a", 0, 0, 0], ["Fe", "2b", 0.5, 0, 0.406], ["C", "4e", 0.5, 0.1562, 0.7165]], "relaxed_in": "r²SCAN", "starting_structure": "a calculated one from the Materials Project"}, "values": {"magnetic_order_without_4f_moments": "antiferromagnetic", "kind_of_order_is_decided_in_this_method": true, "net_moment_without_4f_moments_μB_per_formula_unit": 0.0, "site_moments_without_4f_moments_μB": {"Fe": [1.77, -1.77]}, "list_of_orders": [{"order": "spins opposed in all of the Fe–Fe pairs at 3.61 Å, all at 3.74 Å and none at 4.53 Å", "energy_meV_per_magnetic_atom": -3.0}, {"order": "parallel spins", "energy_meV_per_magnetic_atom": 0}, {"order": "spins opposed in half of the Fe–Fe pairs at 3.61 Å, all at 3.74 Å and none at 4.53 Å", "energy_meV_per_magnetic_atom": 15.9}, {"order": "spins opposed in none of the Fe–Fe pairs at 3.61 Å, half at 3.74 Å and all at 4.53 Å", "energy_meV_per_magnetic_atom": 19.3}, {"order": "the ground state's order (spins opposed in all of the Fe–Fe pairs at 3.61 Å, half at 3.74 Å and all at 4.53 Å)", "energy_meV_per_magnetic_atom": 21}]}, "ground_state": {"method": "r²SCAN", "program": "our DFT code", "energy_above_hull_meV_per_atom": 20}, "notes_on_the_results": {"notes": ["By their coarse meshes of k-points, the list's energies can be several meV off.", "Spins are opposed in 2/3 of the Fe–Fe pairs at 3.71 Å and in all at 4.52 Å. The spins form alternating (111) layers, 2.6 Å apart.", "This is the lowest state found from 15 collinear starts. The list's distances and energies, per Fe, are from rougher runs with fewer k-points, on the structure relaxed from parallel spins. With the two compared states relaxed and with the full k-points, this state lies 20 meV per Fe below parallel spins. The order that is lowest in the list ends 1.5 meV per Fe above this one. The list leaves out further states, from +21 up.", "In its magnetic order, a distortion strains the crystal by up to 1.0% and shifts atoms by up to 0.02 Å, which is averaged out in the structure that is given."]}}